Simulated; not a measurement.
{"formula": "MgZn2WO6", "space_group": "R3", "property": "spin–orbit splittings at the band edges", "method": {"name": "r²SCAN with spin–orbit coupling", "program": "dft", "known_error": "In our tests on 11 semiconductors with no atom heavier than tellurium, r²SCAN's split-off energies were typically 5% under the measured ones (in Carrier and Wei, arXiv:cond-mat/0403409), while its gaps are usually too narrow, and its spin splittings have had only one test against measurement (Sakano et al., arXiv:1205.3005)."}, "notes": ["The bands, and so the gap, were made self-consistent with spin–orbit coupling, with no atom moved.", "Coordinates of k are in the reciprocal axes of the conventional cell.", "The remaining notes are on the crystal's structure and ground state.", "In a wide-gap oxide of Ti, V, Nb, Ta, Mo or W, the gap in r²SCAN is typically 0 to 15% below the measured edge of absorption, by our tests."], "values": {"r²SCAN_gap_without_the_coupling_eV": 3.04, "r²SCAN_gap_with_the_coupling_eV": 2.97, "valence_top_at": "near k = (0, 0, 0.5)", "conduction_bottom_at": "near k = (0.49, −0.02, 0.48)", "valence_spin_splitting_meV": 16, "conduction_spin_splitting_meV": 14, "conduction_spin_splitting_coefficient_α_eV_Å": 0.22}, "structure": {"cell": {"a": 5.166, "c": 13.817}, "sites": [["Mg", "3a", 0, 0, 0], ["Zn", "3a", 0, 0, 0.2451], ["Zn", "3a", 0, 0, 0.709], ["W", "3a", 0, 0, 0.4974], ["O", "9b", 0.0178, 0.7167, 0.5931], ["O", "9b", 0.0376, 0.3449, 0.0958]], "relaxed_in": "r²SCAN", "starting_structure": "a calculated one from the Alexandria database"}, "ground_state": {"method": "r²SCAN", "program": "dft", "energy_above_hull_meV_per_atom": 65, "magnetic_order": "none"}, "notes_on_the_results": {"notes": ["Without the coupling, neither edge is a threefold level that lies clear of the other bands, so no split-off energy is given.", "Spins at the valence edge: the band's two branches lie 16 meV apart, with their spins along [0 0 1]. The edge is a valley away from the k-points at which time reversal makes them meet, so it has no linear coefficient. Of such points the band comes nearest to the edge at Γ, 46 meV lower, near which its branches part by 2αk, with α of 0.33 eV Å along [0 0 1] and next to nothing across it.", "Spins at the conduction edge: the band's two branches lie 14 meV apart. The edge lies 0.037 Å⁻¹ from the zone-boundary point k = (0.5, 0, 0.5), where time reversal makes them meet, and 3.4 meV lower than the band there. Near that point they part by 2αk, with a linear coefficient α of 0.22 eV Å roughly along [1 1 0], 0.11 along [1 2 3], and next to nothing at right angles to both. The spins point towards the point or away from it, in a radial pattern, one way where k lies roughly along [2 −3 0] and the other way where it lies across that. Their component along any one axis makes up at most 85% of their squared length, with each direction of k weighted by its splitting squared. The points that are equivalent to it, or nearly, have other axes, and over them all the share is 34%. Rashba's pattern makes up 13% of the spins' squared length, with the same weights."]}, "run_times": {"this_property": ["r²SCAN+SOC single point with band energies (10 atoms, 98 k-points, with a search for the band edges over many further k-points): 18 s on 16 vCPUs (AMD EPYC)."]}}